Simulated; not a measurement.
{"formula": "AgGaS2", "space_group": "I-42d", "property": "a calculation that gave no result", "of": "the optical frequencies, with the atoms that move in each", "method": {"name": "lattice dynamics at Γ, starting from the crystal as relaxed in LAK", "program": "VASP 6.6.1", "in_general": "The harmonic frequencies at the zone centre of the primitive cell are calculated in the ground state's own method and magnetic order, for a metal or an insulator. They leave out the longitudinal shift, anharmonicity and the rest of the zone, so they can't show that a crystal is stable. Against 15 or more crystals' measurements, r²SCAN's and HSE06's highest frequency was typically 2 or 3% off, more if soft. Our DFT code gives the force constants, or VASP the forces on displaced atoms, from which our own scripts take them. The scripts impose the crystal's symmetry and the acoustic sum rule, and find the modes."}, "notes": ["Its times may leave out other runs that it had begun."], "structure": {"cell": {"a": 5.891, "c": 10.463}, "sites": [["Ag", "4a", 0, 0, 0], ["Ga", "4b", 0, 0, 0.5], ["S", "8d", 0.2965, 0.25, 0.125]], "relaxed_in": "LAK", "starting_structure": "a measured one from the Crystallography Open Database"}, "notes_on_the_results": {"notes": ["VASP's forces in the displaced cells contradict one another, since two force constants that have to be equal differ by 4.8 eV/Å²."]}, "run_times": {"this_calculation": ["VASP, LAK forces in one displaced cell for Γ phonons, 7 runs (8 atoms, 75 k-points): 94 s to 3.3 min each on 16 vCPUs, summing to 17 min."]}}